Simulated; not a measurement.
{"formula": "Fe4TeSe3", "space_group": "Amm2", "property": "a calculation that gave no result", "of": {"calculation": "the infrared spectrum"}, "method": {"name": "the infrared spectrum, for the crystal as relaxed in r²SCAN+rVV10", "program": "dft"}, "notes": ["The remaining notes are on the crystal's structure and ground state.", "In square sheets of Fe in tetrahedra, r²SCAN gives moments that are too large, and often a gap. Real crystals with such sheets are mostly metals, with smaller moments or, as in FeSe and LiFeAs, no magnetic order.", "r²SCAN+rVV10 can choose the wrong magnetic order, or give one to a crystal that really has none."], "caution": "The crystal's structure or ground state is in some doubt; see the notes after the results.", "structure": {"cell": {"a": 3.939, "b": 7.865, "c": 11.463}, "sites": [["Fe", "2a", 0, 0, -0.0022], ["Fe", "2a", 0, 0, 0.5], ["Fe", "4e", 0.5, 0.2519, 0.4993], ["Te", "2b", 0.5, 0, 0.3523], ["Se", "2b", 0.5, 0, 0.8735], ["Se", "4d", 0, 0.2496, 0.6232]], "relaxed_in": "r²SCAN+rVV10", "starting_structure": "a calculated one from the Materials Project"}, "ground_state": {"method": "r²SCAN+rVV10", "program": "dft", "energy_above_hull_meV_per_atom": 3, "magnetic_order": "antiferromagnetic"}, "notes_on_the_results": {"notes": ["The script that sets up and analyses its runs stopped with an error, which tells nothing about the crystal or the program.", "Perturbation theory here doesn't take r²SCAN+rVV10 with spin. So this calculation moves atoms for the vibrations and the Born charges, and takes the electronic permittivity from HSE06, or failing that from PBEsol.", "The remaining notes are on the crystal's structure and ground state.", "In its magnetic order, a distortion strains the crystal by up to 2.8% and shifts atoms by up to 0.02 Å, which is averaged out in the structure that is given."]}, "run_times": {"this_calculation": ["r²SCAN+rVV10 single point with Berry-phase polarisation, 29 runs (16 atoms, 180 k-points, spin-polarised): 39 s to 3.7 min each on 16 vCPUs, summing to 57 min.", "HSE06 single point (16 atoms, 24 k-points, spin-polarised): 3.5 min on 16 vCPUs (Intel Xeon).", "r²SCAN+rVV10 finite-difference Γ-point phonons with their ground state (16 atoms, 128 k-points, spin-polarised): 24 min on 16 vCPUs (Intel Xeon).", "HSE06 DFPT permittivity and Born charges with their ground state, stopped by an error, 2 runs (16 atoms, 24 k-points, spin-polarised): 12 to 27 min each on 32 vCPUs (Intel Xeon).", "PBEsol+U single point (16 atoms, 30 k-points, spin-polarised): 16 s on 4 vCPUs (AMD EPYC).", "PBEsol+U single point (16 atoms, 128 k-points, spin-polarised): 24 s on 16 vCPUs (Intel Xeon).", "PBEsol+U single point with band energies, 3 runs (16 atoms, 128 k-points, spin-polarised): from 38 s (bands at 22 k-points) to 1.9 min (bands at 111 k-points) on 16 vCPUs (Intel Xeon), summing to 3.3 min.", "PBEsol+U DFPT permittivity and Born charges with their ground state, 2 runs (16 atoms, spin-polarised): 1.8 h (128 k-points, 512-point k-mesh for the field's response in a reduced basis) and 4.4 h (432 k-points) on 32 vCPUs (Intel Xeon).", "Together these used 241 vCPU-hours."]}}